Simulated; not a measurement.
{"formula": "K3PaBr6", "space_group": "P2_1/c", "property": "relaxed structure and formation energy", "method": {"name": "r²SCAN+rVV10", "program": "dft", "known_error": "On compounds of Pa to Cm in our tests, with or without rVV10, it missed over 50 measured formation enthalpies by 0.07 to 0.08 eV per atom and 147 volumes by 2.2% on average."}, "notes": ["The values with spin–orbit coupling rest on a further run, with no atom moved and the spins started along c. All the others leave it out. With Pa to Cm we haven't tested the coupling's effect on the formation energy, which can differ much between functionals.", "The hull is built from a list of measured and predicted phases of these elements, in the same method. Most of those were relaxed by a learned potential and then loosely by DFT, which in a few left the potential's cell as it was.", "In our tests the cohesive energies of Th to Cm missed by up to 1 eV per atom.", "A label such as K1 counts that element's sites, in the structure's order.", "The formation energy is relative to bcc K, tetragonal Pa and solid Br₂.", "Our list of phases has no other structure of this formula, so none was compared.", "Few compounds of Pa have been made, so a missing competing phase is likelier than usual.", "A partly filled 5f shell has several states in r²SCAN, and a calculation can end in one that is up to 0.1 eV per atom above the lowest, with another gap and another ranking of the magnetic orders.", "The moments on protactinium are the spins alone, without the orbital moment, which opposes the spin and is usually as large or larger. The real moments on protactinium, and their order, may be quite different, or they may vanish.", "Protactinium has no stable isotope, so this crystal is radioactive.", "With spin–orbit coupling a gap in r²SCAN+rVV10 is usually too narrow, so it needn't be nearer the real one than the gap without.", "r²SCAN+rVV10 can choose the wrong magnetic order, or give one to a crystal that really has none."], "caution": "Some of these results are doubtful; see the notes after them.", "values": {"formation_energy_eV_per_atom": -1.804, "energy_above_hull_meV_per_atom": 54, "cohesive_energy_eV_per_atom": 3.66, "band_gap_eV": 0.79, "gap_is_direct": true, "least_direct_gap_eV": 0.79, "density_g_per_cm3": 3.81, "volume_Å3_per_atom": 36.11, "magnetic_order": "ferromagnetic", "kind_of_order_is_decided_in_this_method": false, "net_moment_μB_per_formula_unit": 2.0, "formation_energy_with_spin_orbit_eV_per_atom": -1.787, "band_gap_with_spin_orbit_eV": 0.63, "dimensions_of_bonding": 3, "is_polar": false, "nearest_neighbours_Å": {"Pa–Br": 2.93, "K–Br": 3.16}, "neighbours": {"K1": "6 Br (2 at 3.16, 2 at 3.21 and 2 at 3.22 Å) [KBr₆ octahedron, angles 83 to 97°]", "K2": "7 Br at 3.25 to 3.78 Å [1 more Br at 4.24 Å]", "Pa": "6 Br (4 at 2.93 and 2 at 2.94 Å) [PaBr₆ octahedron]", "Br1": "1 Pa at 2.93 Å and 4 K at 3.16 to 3.78 Å", "Br2": "1 Pa at 2.94 Å and 3 K (1 at 3.22, 1 at 3.33 and 1 at 3.45 Å)", "Br3": "1 Pa at 2.93 Å and 3 K (1 at 3.21, 1 at 3.25 and 1 at 3.27 Å)"}, "lowest_mixture_of_other_formulas": [{"formula": "K2PaBr6", "space_group": "P2_1/c", "share_of_atoms": 0.675, "formation_energy_eV_per_atom": -1.873, "structure_is_from": "Alexandria"}, {"formula": "KBr", "space_group": "Fm-3m", "share_of_atoms": 0.3, "formation_energy_eV_per_atom": -1.979, "structure_is_from": "the Materials Project"}, {"formula": "Pa", "share_of_atoms": 0.025}], "energy_above_that_mixture_meV_per_atom": 54}, "structure": {"cell": {"a": 7.628, "b": 8.483, "c": 13.213, "beta": 122.35}, "sites": [["K", "2a", 0, 0, 0], ["K", "4e", 0.2011, 0.0952, 0.7416], ["Pa", "2d", 0.5, 0, 0.5], ["Br", "4e", 0.1245, 0.174, 0.439], ["Br", "4e", 0.2622, 0.7042, 0.4203], ["Br", "4e", 0.4098, 0.0617, 0.2586]], "relaxed_in": "r²SCAN+rVV10", "before_relaxation": {"source": "a calculated one from the Alexandria database", "space_group": "P2_1/c", "cell": {"a": 7.967, "b": 8.525, "c": 13.999, "beta": 124.01}, "sites": [["K", "2a", 0, 0, 0], ["K", "4e", 0.2125, 0.0798, 0.745], ["Pa", "2d", 0.5, 0, 0.5], ["Br", "4e", 0.1389, 0.1828, 0.4348], ["Br", "4e", 0.2487, 0.7134, 0.4206], ["Br", "4e", 0.4059, 0.0598, 0.267]]}}, "notes_on_the_results": {"notes": ["DFT reaches this structure both by itself and after a learned potential has taken the relaxation's first steps. No distortion of lower symmetry was looked for, except any that an order of spins or orbitals brings, so the crystal may be unstable against one.", "The magnetic order is undecided, since the lowest states are too close to rank with confidence. The spins lie 7.6 Å or more apart and hardly couple, so they would be paramagnetic at all but the lowest temperatures.", "The band gap is direct, at Γ. Both edges of the gap belong to the majority spin. The valence bands are as high at the zone-boundary point k = (0.5, 0, 0), to within 0.01 eV. r²SCAN puts the filled 5f levels of protactinium too high and the empty ones too low, so the real gap may be much wider than r²SCAN's, as it was by 1.5 to 2 eV in our tests of three dioxides. Here k is in the reciprocal axes of the conventional cell."]}, "run_times": {"relaxation_and_ground_state": ["The learned potential PET-MAD, first guess at the structure, which DFT may not use (20 atoms): 13 s on 4 vCPUs (Intel Xeon).", "r²SCAN+rVV10 single point, 14 runs: from 12 s (20 atoms, 24 k-points, light settings) to 4.5 min (20 atoms, 64 k-points, spin-polarised) on 16 vCPUs, summing to 20 min.", "r²SCAN+rVV10 relaxation, 4 runs (20 atoms, spin-polarised): from 4.5 min (24 k-points, 8 steps) to 8.1 min (60 k-points, 2 steps) on 16 vCPUs, summing to 24 min.", "r²SCAN+rVV10 single point with band energies, 2 runs (20 atoms, 60 k-points, spin-polarised): 1.8 min (bands at 21 k-points) and 1.9 min (bands at 76 k-points) on 16 vCPUs (AMD EPYC).", "r²SCAN+rVV10+SOC single point with band energies, 2 runs (20 atoms, 24 k-points): 9.9 min (bands at 17 k-points) and 29 min (with a search for the band edges) on 16 vCPUs.", "Together these used 23 vCPU-hours."]}}